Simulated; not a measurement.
{"material": "amorphous HfAl₂O₅", "defect": "Ge in place of Al", "method": "These results are calculated by density functional theory, in the hybrid HSE06 unless a key names another functional. The film is modelled by 6 periodic cells, with no surface, which were chosen from 8 for a low energy and a wide gap. First the learned potential PET-MAD-S 1.6 quenched them from the melt at about 70 K/ps, with springs to keep hot anions from pairing. r²SCAN then aged each by keeping whichever of over 100 local disturbances lowered it, and r²SCAN+rVV10 relaxed it to zero stress. Plain r²SCAN then relaxed its atoms once more. Each site is a random Al atom of a cell. The film only relaxes about the defect, and isn't melted or annealed with it, so an impurity that was there during growth may be bonded otherwise. Our plane-wave PAW DFT code relaxed each charge at fixed volume and spin, first in r²SCAN (500 eV) from distorted starts and from the neighbouring charges' structures, and then in HSE06 (450 eV) from the best of those, at the k-point (¼, ¼, ¼), with Γ too for the band edges. Spin–orbit coupling and zero-point motion are left out. Charged cells have Kumagai and Oba's correction, and vertical levels that of Gake et al., both in our own code, with the film's dielectric constants from perturbation theory in r²SCAN, at Γ in one to three of its cells.", "known_error": "In our tests, mostly on vacancies, H and main-group guests in oxides and nitrides, a site's thermodynamic level in HSE06 moved by 0.05 eV in VASP at the same structures (root mean square), by 0.2 in a cell four times as large, and by 0.2 with 60% more starts, which moved a mean of six sites by 0.1. Most hardly moved, and a few by 1 eV or more. Those starts moved HSE06's vertical levels by 0.4 eV, and formation energies in both HSE06 and r²SCAN by 0.2, apart from two sites in Si₃N₄. Where we compared them, HSE06's gaps of such cells lay from about 1.5 eV under measured ones (SiO₂ and AlN) to about 1 over (Nb₂O₅), so whether a level near an edge is in a real film's gap isn't settled.", "check_against_measurements": "In HSE06, eleven vertical levels in amorphous oxides were 0.9 eV from measured absorption, photoemission and detrapping energies (root mean square), which misses our bar of 0.6, though an absorption also has the attraction that these leave out. The error in a change was 1.2 eV, against 2.1 for predicting none. HSE06's thermodynamic levels in two silicate glasses failed against redox potentials in melts: under 80% of pairs were in order, and changes were worse than predicting none. A melt compensates each charge and these cells don't, and the errors follow the defect's charge, by about 1 eV for each unit.", "definitions": "A level is the Fermi level at which two relaxed charges are equal in energy, whatever barrier lies between them. A vertical level keeps the atoms of its first charge, and has no attraction between electron and hole. Each method's edges are its own highest filled and lowest empty levels of the same cell with nothing added. They can be tail states, and they and the film's own traps can lie on the miscoordinated atoms that a fast quench leaves. U is the level at which a charge gains an electron less that at which it loses one. It is given only at sites where every carrier is on or beside the defect, and the spin on the Ge changes in both steps with no bond between anions made or broken, so its mean needn't be the difference of the mean levels. A carrier counts as spread if under about half of it lies in a sphere of 15 atoms' volume. So small a cell can't hold a shallow, hydrogen-like state. A state with no unpaired electron is spin-restricted. Each method has its own state of each charge, which is the lowest that it found, except that one with a spread carrier has to be 0.7 eV lower to count, and one with a carrier trapped elsewhere 0.5 eV. Charges that weren't tried can be lower, as the film itself can trap further carriers. A bond is any contact within 0.45 Å of the covalent radii's sum that no third atom bridges at over 80°. Formation energies have the Fermi level at the method's own valence edge, and exchange atoms with Ge and fcc Al. They leave out what the glass itself gained, where undoing the defect shows a gain. If the Ge held all the change, its formal valence would be the charge plus 3. An atom's spin or share is that in its Voronoi cell.", "charges_tried": ["+1", "0", "−1"], "site": "5 of 6", "place_angstrom": [5.3, 5.09, 2.77], "bonds_of_the_Al_that_was_there_in_r2scan": "O at 1.75, O at 1.75, O at 1.75, O at 1.82 Å", "the_host_cells_atoms_by_number_of_bonds_in_r2scan": {"Al": {"4": 15, "5": 12, "6": 1}, "Hf": {"5": 1, "6": 10, "7": 3}, "O": {"2": 6, "3": 56, "4": 8}}, "structure_before_relaxing_made_from_the_r2scan_host": {"lattice_angstrom": [[10.618, 0.159, -0.004], [0.159, 11.308, 0.23], [-0.005, 0.229, 10.898]], "positions_angstrom": {"Al1": [0.99, 9.96, 5.15], "Al2": [2.52, 11.26, 3.13], "Al3": [4.6, 9.72, 4.42], "Al4": [9.24, 10.96, 9.61], "Al5": [4.25, 2.27, 3.97], "Al6": [3.45, 5.4, 7.94], "Al7": [0.37, 10.29, 1.71], "Al8": [7.95, 9.86, 1.03], "Al9": [1.33, 5.86, 6.26], "Al10": [2.02, 4.98, 10.68], "Al11": [8.77, 0.58, 6.3], "Al12": [4.76, 6.37, 10.6], "Al13": [8.96, 1.45, 0.62], "Al14": [1.32, 0.73, 10.4], "Al15": [6.18, 1.04, 2.01], "Al16": [0.28, 8.64, 10.12], "Al17": [4.34, 3.21, 1.13], "Al18": [1.11, 1.17, 5.49], "Al19": [1.08, 3.37, 8.15], "Al20": [9.32, 8.65, 3.55], "Al21": [3.36, 9.65, 9.55], "Al22": [10.14, 5.83, 8.77], "Al23": [3.46, 7.29, 4.1], "Al24": [6.49, 0.38, 4.96], "Al25": [2.28, 7.64, 0.85], "Al26": [2.99, 8.5, 6.92], "Al27": [2.62, 1.19, 8.22], "Hf28": [7.99, 7.47, 10.2], "Hf29": [9.93, 8.75, 7.07], "Hf30": [6.82, 5.94, 7.63], "Hf31": [9.13, 1.92, 3.62], "Hf32": [6.51, 9.34, 7.4], "Hf33": [1.32, 2.82, 2.35], "Hf34": [6.52, 7.05, 4.59], "Hf35": [5.72, 0.67, 9.84], "Hf36": [5.57, 2.73, 7.17], "Hf37": [8.48, 2.88, 8.6], "Hf38": [5.12, 9.12, 1.51], "Hf39": [1.18, 5.87, 3.1], "Hf40": [9.1, 4.32, 5.71], "Hf41": [8.8, 5.41, 2.33], "O42": [9.84, 7.03, 2.91], "O43": [-0.4, 8.75, 5.03], "O44": [10.76, 5.18, 5.09], "O45": [4.16, 9.29, 8.01], "O46": [4.97, 4.94, 0.99], "O47": [6.89, 5.74, 3.03], "O48": [3.45, 5.52, 9.72], "O49": [10.42, 11.64, 10.9], "O50": [6.49, 10.65, 1.79], "O51": [8.18, 5.79, 0.59], "O52": [8.33, 10.14, 6.82], "O53": [2.52, 7.51, 2.63], "O54": [5.89, 7.5, 6.52], "O55": [1.64, 2.17, 9.41], "O56": [6.76, 1.24, 6.45], "O57": [10.59, 6.75, 7.27], "O58": [5.05, 4.78, 7.62], "O59": [10.23, 1.65, 1.87], "O60": [4.64, 5.96, 4.13], "O61": [2.31, 4.28, 3.22], "O62": [3.49, 8.68, 5.24], "O63": [6.07, 6.77, 9.51], "O64": [2.81, 6.82, 7.22], "O65": [4.97, 3.37, 2.82], "O66": [10.62, 11.42, 5.97], "O67": [7.7, 8.43, 4.06], "O68": [5.77, 10.23, 5.6], "O69": [8.99, 0.97, 8.14], "O70": [7.84, 5.96, 5.76], "O71": [7.95, 7.96, 8.06], "O72": [8.13, 0.37, 4.42], "O73": [9.1, 2.97, 10.39], "O74": [4.14, 7.57, 0.55], "O75": [10.39, 9.83, 8.73], "O76": [0.83, 8.78, 0.91], "O77": [2.26, -0.05, 4.84], "O78": [2.14, 8.4, 9.92], "O79": [8.38, 5.52, 8.87], "O80": [8.55, 3.84, 3.77], "O81": [9.14, 2.3, 5.74], "O82": [1.06, 10.2, 3.36], "O83": [5.16, 8.28, 3.45], "O84": [6.88, 8.38, 0.8], "O85": [0.81, 4.68, 9.48], "O86": [9.29, 9.92, 2.24], "O87": [1.63, 1.9, 6.98], "O88": [1.64, 6.0, 0.91], "O89": [4.33, 1.43, 8.38], "O90": [7.76, 1.75, 1.97], "O91": [5.18, 1.71, 0.68], "O92": [10.57, 4.48, 2.12], "O93": [4.48, 10.43, 10.74], "O94": [1.75, 0.12, 1.15], "O95": [4.0, 10.35, 2.89], "O96": [7.82, 0.41, 10.65], "O97": [10.08, 7.26, 9.83], "O98": [0.55, 2.11, 4.11], "O99": [2.31, 11.07, 9.36], "O100": [10.04, 3.94, 7.63], "O101": [2.12, 4.47, 7.22], "O102": [8.93, 9.39, 10.57], "O103": [7.35, 3.9, 7.08], "O104": [2.63, 3.32, 0.68], "O105": [5.53, 1.03, 3.66], "O106": [4.38, 2.61, 5.63], "O107": [2.01, 6.57, 4.81], "O108": [2.95, 1.66, 2.95], "O109": [6.58, 10.49, 9.0], "O110": [6.56, 2.34, 9.05], "O111": [1.36, 9.09, 6.71], "Ge112": [5.3, 5.09, 2.77]}}, "gap_in_hse06_ev": 5.74, "gap_in_r2scan_ev": 4.64, "levels": [{"charges": "+1/0", "above_valence_edge_in_hse06_ev": 3.78, "below_conduction_edge_in_hse06_ev": 1.96, "above_valence_edge_in_r2scan_ev": 2.84}, {"charges": "0/−1", "above_valence_edge_in_hse06_ev": 3.17, "below_conduction_edge_in_hse06_ev": 2.57, "above_valence_edge_in_r2scan_ev": 2.35}, {"charges": "+1/−1", "above_valence_edge_in_hse06_ev": 3.47, "below_conduction_edge_in_hse06_ev": 2.27, "above_valence_edge_in_r2scan_ev": 2.59}], "vertical_levels": [{"from_charge": "0", "to_charge": "+1", "above_valence_edge_in_hse06_ev": 1.39, "below_conduction_edge_in_hse06_ev": 4.35}, {"from_charge": "0", "to_charge": "−1", "above_valence_edge_in_hse06_ev": 4.92, "below_conduction_edge_in_hse06_ev": 0.82}, {"from_charge": "−1", "to_charge": "0", "above_valence_edge_in_hse06_ev": 1.5, "below_conduction_edge_in_hse06_ev": 4.24}], "u_by_charge_in_hse06_ev": {"0": -0.6}, "states_in_hse06": [{"charge": "+1", "unpaired_electrons": 0, "lowest_of_the_charges_tried_at_fermi_levels": "below 3.47 eV", "formation_energy_in_r2scan_ev": 2.24, "correction_included_in_hse06_ev": 0.18, "bonds_of_the_added_Ge": "O at 1.73, O at 1.75, O at 1.76, O at 1.79 Å", "unpaired_electrons_tried_in_either_method": [0], "starts": {"HSE06": 1, "r²SCAN": 8}, "largest_force_ev_per_angstrom": 0.017, "relaxed_positions_of_atoms_that_moved_over_0.15_angstrom": {"Al1": [0.83, 9.85, 5.12], "Al2": [2.61, 11.37, 2.98], "Al5": [4.05, 1.95, 4.1], "Al17": [4.08, 2.9, 1.36], "Al18": [1.27, 1.28, 5.39], "Hf33": [1.23, 2.92, 2.25], "O46": [4.79, 4.85, 1.11], "O47": [6.75, 5.64, 3.07], "O62": [3.39, 8.86, 5.2], "O65": [4.92, 3.26, 2.98], "O66": [10.79, 11.5, 5.84], "O77": [2.76, 0.58, 4.6], "O82": [1.18, 10.32, 3.44], "O108": [3.07, 1.79, 2.53], "Ge112": [5.13, 4.98, 2.85]}}, {"charge": "0", "unpaired_electrons": 1, "carriers": "on or beside the defect", "formation_energy_in_r2scan_ev": 5.08, "bonds_of_the_added_Ge": "O at 1.82, O at 1.82, O at 1.88, O at 2.07 Å", "atoms_with_most_spin": [{"atom": "Ge112", "spin": 0.47}, {"atom": "O60", "spin": 0.17, "from_the_added_atom_angstrom": 1.9, "bonds": "Al at 1.81, Ge at 1.88, Hf at 2.19 Å"}, {"atom": "O46", "spin": 0.16, "from_the_added_atom_angstrom": 2.1, "bonds": "Al at 1.76, Al at 1.78, Ge at 2.07 Å"}], "unpaired_electrons_tried_in_either_method": [1], "starts": {"HSE06": 1, "r²SCAN": 15}, "largest_force_ev_per_angstrom": 0.023, "relaxed_positions_of_atoms_that_moved_over_0.15_angstrom": {"O46": [5.15, 4.75, 0.68], "O60": [4.63, 5.95, 4.38], "Ge112": [5.06, 5.29, 2.67]}}, {"charge": "−1", "unpaired_electrons": 0, "carriers": "on or beside the defect", "lowest_of_the_charges_tried_at_fermi_levels": "above 3.47 eV", "formation_energy_in_r2scan_ev": 7.43, "correction_included_in_hse06_ev": 0.09, "bonds_of_the_added_Ge": "O at 1.91, O at 1.93, O at 1.93 Å", "unpaired_electrons_tried_in_either_method": [0, 2], "starts": {"HSE06": 1, "r²SCAN": 18}, "largest_force_ev_per_angstrom": 0.037, "relaxed_positions_of_atoms_that_moved_over_0.15_angstrom": {"Al5": [4.29, 2.41, 3.86], "Al12": [4.82, 6.25, 10.51], "Al17": [4.47, 3.18, 0.91], "O46": [5.3, 4.45, 0.16], "O48": [3.34, 5.67, 9.65], "O60": [4.63, 5.98, 4.41], "O65": [4.93, 3.51, 2.64], "O91": [5.19, 1.55, 0.66], "O106": [4.45, 2.7, 5.54], "Ge112": [5.0, 5.41, 2.6]}}]}